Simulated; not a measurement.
{"formula": "CuMg5O6", "space_group": "C2/m", "property": "infrared spectrum", "method": {"name": "r²SCAN, from the harmonic vibrations at Γ and the Born charges, with those charges from Berry phases, and with the electronic permittivity in HSE06", "program": "dft", "known_error": "In our tests of r²SCAN on 200 measured infrared and Raman lines of 41 crystals, half of the frequencies were within 1.6% and nine in ten within 7%, soft ones worst, but no intensity was compared with a measurement; none of those tests was on a magnet."}, "notes": ["In our tests HSE06's electronic permittivity was 5% below the measured one in MnO, and 7 to 25% below PBEsol+U's in four oxides.", "By symmetry, the optical modes are 7Ag + 8Bg, seen in Raman spectra alone; and 7Au + 11Bu, seen in infrared spectra alone.", "Only a few kinds of bond are examined in naming a mode's motion, so it may also stretch others.", "The lines are at their harmonic, transverse frequencies. Stability away from Γ wasn't calculated. Intensities are areas, averaged over directions and for a mole of the formula as it's written. A relative one has the largest as 100, and is null where symmetry forbids the line. Brackets give the direction of the field that is absorbed. Only the main shares of the kinetic energy are given.", "The remaining notes are on the crystal's structure and ground state.", "r²SCAN can choose the wrong magnetic order, or give one to a crystal that really has none."], "caution": "The crystal's structure or ground state is in some doubt; see the notes after the results.", "structure": {"cell": {"a": 5.244, "b": 8.795, "c": 5.247, "beta": 112.06}, "sites": [["Cu", "2a", 0, 0, 0], ["Mg", "2d", 0, 0.5, 0.5], ["Mg", "4g", 0, 0.3356, 0], ["Mg", "4h", 0, 0.1631, 0.5], ["O", "4i", 0.266, 0, 0.7349], ["O", "8j", 0.2433, 0.1667, 0.2465]], "relaxed_in": "r²SCAN", "starting_structure": "a calculated one from the Alexandria database"}, "values": {"infrared_active_lines": 18, "strongest_line_cm-1": 428, "its_intensity_km_per_mol": 2227, "total_intensity_km_per_mol": 7219, "highest_polar_longitudinal_frequency_cm-1": 714, "lines": [{"frequency_cm-1": 187, "symmetry": "Bu (⊥ b)", "relative_intensity": 4, "raman_active": false, "kinetic_energy": "Cu 73%, Mg 15%", "motion": "stretches Cu–O"}, {"frequency_cm-1": 210, "symmetry": "Bu (⊥ b)", "relative_intensity": 0, "raman_active": false, "kinetic_energy": "Cu 60%, Mg 31%"}, {"frequency_cm-1": 231, "symmetry": "Au (∥ b)", "relative_intensity": 0, "raman_active": false, "kinetic_energy": "Cu 65%, Mg 30%"}, {"frequency_cm-1": 240, "symmetry": "Bg", "relative_intensity": null, "raman_active": true, "kinetic_energy": "Mg 67%, O 33%"}, {"frequency_cm-1": 247, "symmetry": "Bu (⊥ b)", "relative_intensity": 3, "raman_active": false, "kinetic_energy": "Mg 93%"}, {"frequency_cm-1": 281, "symmetry": "Bg", "relative_intensity": null, "raman_active": true, "kinetic_energy": "O 65%, Mg 35%"}, {"frequency_cm-1": 300, "symmetry": "Bu (⊥ b)", "relative_intensity": 68, "raman_active": false, "kinetic_energy": "Mg 62%, O 37%", "motion": "stretches Mg–O"}, {"frequency_cm-1": 306, "symmetry": "Bg", "relative_intensity": null, "raman_active": true, "kinetic_energy": "Mg 95%"}, {"frequency_cm-1": 313, "symmetry": "Au (∥ b)", "relative_intensity": 2, "raman_active": false, "kinetic_energy": "Mg 85%"}, {"frequency_cm-1": 324, "symmetry": "Bg", "relative_intensity": null, "raman_active": true, "kinetic_energy": "Mg 96%", "motion": "stretches Mg–O"}, {"frequency_cm-1": 326, "symmetry": "Ag", "relative_intensity": null, "raman_active": true, "kinetic_energy": "O 99%", "motion": "stretches Mg–O"}, {"frequency_cm-1": 361, "symmetry": "Bu (⊥ b)", "relative_intensity": 14, "raman_active": false, "kinetic_energy": "Mg 74%, O 20%"}, {"frequency_cm-1": 361, "symmetry": "Au (∥ b)", "relative_intensity": 6, "raman_active": false, "kinetic_energy": "O 94%", "motion": "stretches Mg–O"}, {"frequency_cm-1": 362, "symmetry": "Ag", "relative_intensity": null, "raman_active": true, "kinetic_energy": "Mg 76%, O 24%"}, {"frequency_cm-1": 393, "symmetry": "Bu (⊥ b)", "relative_intensity": 38, "raman_active": false, "kinetic_energy": "O 68%, Mg 32%"}, {"frequency_cm-1": 399, "symmetry": "Au (∥ b)", "relative_intensity": 0, "raman_active": false, "kinetic_energy": "Mg 96%"}, {"frequency_cm-1": 399, "symmetry": "Ag", "relative_intensity": null, "raman_active": true, "kinetic_energy": "O 72%, Mg 28%"}, {"frequency_cm-1": 405, "symmetry": "Bu (⊥ b)", "relative_intensity": 14, "raman_active": false, "kinetic_energy": "Mg 65%, O 28%"}, {"frequency_cm-1": 410, "symmetry": "Bg", "relative_intensity": null, "raman_active": true, "kinetic_energy": "O 86%", "motion": "stretches Mg–O"}, {"frequency_cm-1": 428, "symmetry": "Au (∥ b)", "relative_intensity": 100, "raman_active": false, "kinetic_energy": "O 63%, Mg 37%", "motion": "stretches Mg–O"}, {"frequency_cm-1": 437, "symmetry": "Bg", "relative_intensity": null, "raman_active": true, "kinetic_energy": "Mg 75%, O 25%"}, {"frequency_cm-1": 445, "symmetry": "Ag", "relative_intensity": null, "raman_active": true, "kinetic_energy": "Mg 92%"}, {"frequency_cm-1": 446, "symmetry": "Bg", "relative_intensity": null, "raman_active": true, "kinetic_energy": "O 90%"}, {"frequency_cm-1": 447, "symmetry": "Bu (⊥ b)", "relative_intensity": 59, "raman_active": false, "kinetic_energy": "O 70%, Mg 30%", "motion": "stretches Mg–O"}, {"frequency_cm-1": 488, "symmetry": "Bu (⊥ b)", "relative_intensity": 4, "raman_active": false, "kinetic_energy": "O 93%", "motion": "stretches Mg–O"}, {"frequency_cm-1": 490, "symmetry": "Bu (⊥ b)", "relative_intensity": 6, "raman_active": false, "kinetic_energy": "O 85%, Mg 15%", "motion": "stretches Mg–O"}, {"frequency_cm-1": 504, "symmetry": "Bg", "relative_intensity": null, "raman_active": true, "kinetic_energy": "O 92%", "motion": "stretches Mg–O"}, {"frequency_cm-1": 515, "symmetry": "Au (∥ b)", "relative_intensity": 2, "raman_active": false, "kinetic_energy": "O 95%"}, {"frequency_cm-1": 522, "symmetry": "Bu (⊥ b)", "relative_intensity": 2, "raman_active": false, "kinetic_energy": "Mg 90%"}, {"frequency_cm-1": 525, "symmetry": "Ag", "relative_intensity": null, "raman_active": true, "kinetic_energy": "O 100%"}, {"frequency_cm-1": 544, "symmetry": "Au (∥ b)", "relative_intensity": 0, "raman_active": false, "kinetic_energy": "O 99%", "motion": "stretches Mg–O"}, {"frequency_cm-1": 550, "symmetry": "Ag", "relative_intensity": null, "raman_active": true, "kinetic_energy": "O 96%", "motion": "stretches Mg–O"}, {"frequency_cm-1": 577, "symmetry": "Ag", "relative_intensity": null, "raman_active": true, "kinetic_energy": "O 100%"}]}, "ground_state": {"method": "r²SCAN", "program": "dft", "energy_above_hull_meV_per_atom": 42, "magnetic_order": "antiferromagnetic"}, "notes_on_the_results": {"notes": ["The Born charges, as means over directions and each element's atoms, are 1.82 for Cu, 2.05 for Mg and −2.01 for O. A line's dipole needn't follow from the mean Born charges, since their principal values run from 1.62 to 2.34 for Mg.", "The remaining notes are on the crystal's structure and ground state.", "Without a U, the gap in r²SCAN of a compound with moments on an open d shell can be several times too narrow."]}, "run_times": {"this_property": ["r²SCAN finite-difference Γ-point phonons with their ground state (24 atoms, 108 k-points, spin-polarised): 26 min on 16 vCPUs (AMD EPYC).", "r²SCAN single point with Berry-phase polarisation, 23 runs (24 atoms, 256 k-points, spin-polarised): 2.0 to 5.5 min each on 16 vCPUs (AMD EPYC), summing to 90 min.", "HSE06 single point (24 atoms, 45 k-points, spin-polarised): 46 s on 16 vCPUs (AMD EPYC).", "HSE06 DFPT permittivity and Born charges with their ground state (24 atoms, 45 k-points, spin-polarised): 23 min on 32 vCPUs (AMD EPYC).", "Together these used 43 vCPU-hours."]}}